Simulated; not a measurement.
{"formula": "Sr2InNbO6", "space_group": "P2_1/c", "property": "point defect", "of": {"defect": "Sr vacancy"}, "method": {"name": "HSE06 supercell at one k-point, with the atoms held where r²SCAN left them after a search in PBEsol, and corrected for its size", "program": "VASP 6.6.1, with our DFT code for the band gap and the permittivities, and pydefect 0.10.1 for the correction", "known_error": "This sort of defect wasn't checked systematically, but donors' levels deeper than 0.1 eV were 0.3 eV from measured ones on average, and anion vacancies' 0.5 eV; it binds localised holes less deeply than our study in r²SCAN, by up to 2 eV in the widest gaps."}, "notes": ["Charges from +4 to −2 were calculated, in a supercell of 80 atoms whose images lie 11.5 Å apart. There, at one mean-value k-point, away from Γ, VASP relaxed 67 defect structures with PBEsol, and then, with r²SCAN, the best at each charge that the defect held. A relaxation stops, often at its first step in the second functional, once it is predicted to gain under 4 meV more in the first or 8 meV in the second, and that gain is counted. One that runs out of steps may have up to 50 meV left. The size correction (after Kumagai and Oba) uses a static permittivity of 23 to 26 by axis.", "VASP then ran HSE06 on six of the defect's structures and on the perfect cell, with the atoms held. Those are the states that were stable in r²SCAN or might become so, and the hybrid hasn't tested any other charge. The valence-band top is the perfect cell's highest level, moved by r²SCAN's step from its k-point to the true top, and the gap of 5.3 eV is HSE06's by our DFT code.", "At a charge of 0 or above, the vacancy's holes can bond the anions around it in many ways. So further starting structures brought those anions together, or moved one towards the empty site. The most promising new structures, if any, were also relaxed in r²SCAN, and count where it finds them clearly lower. A still lower one isn't ruled out.", "Each charge's spin was chosen at a k-point that splits degenerate levels, and in PBEsol unless another came close there, so a higher one may be the true one. Only the nearest neighbours are listed, so longer bonds may be left out.", "In such a compound of Nb, HSE06's gap may be too wide as well as too narrow, and the levels' depths err with it.", "The remaining notes are on the crystal's structure and ground state.", "In a wide-gap oxide of Ti, V, Nb, Ta, Mo or W, the gap in r²SCAN is typically 0 to 15% below the measured edge of absorption, by our tests."], "caution": "Some of these results are doubtful; see the notes after them.", "values": {"host_band_gap_eV": 5.28, "stable_charges": null, "transition_levels": [{"charges": "+4/+2", "above_valence_band_eV": null, "below_conduction_band_eV": null}, {"charges": "+2/+1", "above_valence_band_eV": 0.74, "below_conduction_band_eV": 4.53}, {"charges": "+1/-2", "above_valence_band_eV": null, "below_conduction_band_eV": null}]}, "structure": {"cell": {"a": 5.734, "b": 5.769, "c": 9.947, "beta": 125.29}, "sites": [["Sr", "4e", 0.2435, 0.0303, 0.7496], ["In", "2a", 0, 0, 0], ["Nb", "2d", 0.5, 0, 0.5], ["O", "4e", 0.1909, 0.206, 0.4646], ["O", "4e", 0.2579, 0.7257, 0.4623], ["O", "4e", 0.33, 0.0162, 0.2605]], "relaxed_in": "r²SCAN", "starting_structure": "a measured one from the Crystallography Open Database"}, "ground_state": {"method": "r²SCAN", "program": "our DFT code", "energy_above_hull_meV_per_atom": 0, "magnetic_order": "none"}, "notes_on_the_results": {"notes": ["The study in r²SCAN has these doubts. The closed shell at a charge of 0 came out unstable beside a stable open one, from whose structure it wasn't started. So a lower form or spin of it may have been missed, and its energy and levels aren't settled. With the Fermi level at the valence-band top, In on Sr's site and a distant vacancy of In together may cost less, so there this vacancy may turn into such a pair. By this method a hole also traps itself in the perfect crystal, by 0.59 eV, so no more than the rest of its depth binds it to the defect. The hybrid ran only on its structures, so a level beside a charge of 0 isn't settled here either.", "A hybrid can put a charge's structures and spins in another order than r²SCAN does, and tends to favour bonds between anions. So any other one that r²SCAN had relaxed was to be repeated too, if by r²SCAN's differences of energy it would come within 0.2 eV of being stable in HSE06, within 0.5 eV at a charge that HSE06 hadn't yet run, or within 0.8 eV where it has more such bonds than r²SCAN's choice. That added one run, at a charge of +2, but that changes none of the stable states. One further state at a charge of +3 was left out, since r²SCAN holds its carriers only loosely. It is probably stable all the same.", "As the Fermi level rises through the gap, the defect's charge seems to go from +4 to +2, then +1, then −2. (+4/+2) isn't settled: at a charge of +3, its electron might trap itself in so polar a crystal, and no distortion that would trap it was calculated. The charge of +2 may not be stable at all, since the state at a charge of +3 may lie lower. (+2/+1) lies 0.74 eV above the valence-band top and 4.53 eV below the conduction-band bottom. (+1/−2) isn't settled, and came out 1.18 eV above the valence-band top and 4.10 eV below the conduction-band bottom. It takes more than one electron at once (negative U), and there the charge 0 lies 0.40 eV higher and −1 lies 0.14 eV higher.", "At a charge of −2, its 8 nearest O (at first 2.52 to 2.86 Å away) move about 0.15 Å outwards. At a charge of +1, with one unpaired electron and 94% of the atoms' spin on two O, one O atom nearby moves 1.1 Å, and then has 1 O at 1.34 Å, while one other O atom moves 1.0 Å. At a charge of +2, with two unpaired electrons and 94% of the atoms' spin on two O, one O atom nearby moves 2.0 Å, into the empty site, and then has 1 O at 1.23 Å. At a charge of +4, one O atom nearby moves 2.5 Å, into the empty site, and then has 2 O at 1.40 to 1.48 Å, while one other O atom moves 1.5 Å, and 4 atoms have between them formed 3 O–O bonds of 1.40 to 1.50 Å.", "At a charge of +2, HSE06 leaves a force of 1.7 eV/Å, net of any in the perfect cell, on an atom, so that state might gain up to some tenths of an eV by relaxing. With self-interaction taken out, the study in r²SCAN traps a hole 1.30 eV from the valence-band top, at a charge of −1. Methods can differ by half an eV or more on such a carrier, even on one structure.", "Where this defect's charge is +4, +2 or +1, an atom has left its site, or a carrier lies some way off, so the defect has no clear centre. The size correction's point charge is then put at whichever of several places, among the defect's parts, makes the correction largest. One point charge describes so extended a defect only roughly, so those energies and their levels are less sure.", "Separate calculations, on this crystal or similar ones, suggest that, at a charge of +4 or +3, the vacancy may have a lower structure than this search found. So the values that this is estimated to change most aren't given, and others may be off by some tenths of an eV. The other values and notes are for the structures that were found, which may persist behind a barrier that wasn't calculated.", "The remaining notes are on the crystal's structure and ground state.", "Learned potentials relaxed some other structures of this formula and put them higher, and DFT didn't calculate them, so one may still be lower."]}, "run_times": {"this_property": ["Our DFT code, r²SCAN single point (20 atoms, 36 k-points): 15 s on 4 vCPUs (AMD EPYC).", "Our DFT code, HSE06 single point with band energies (20 atoms, 24 k-points, bands at 5 k-points): 77 s on 16 vCPUs (AMD EPYC).", "Our DFT code, r²SCAN single point with band energies (20 atoms, 64 k-points, bands at 4 k-points): 15 s on 4 vCPUs (AMD EPYC).", "Our DFT code, r²SCAN DFPT Γ-point phonons, permittivity and Born charges with their ground state (20 atoms, 36 k-points, further k-points of its own for the field's response): 1.8 min on 16 vCPUs (Intel Xeon).", "pydefect, finite-size charge corrections, 64 runs: 2 to 4 s each on 4 vCPUs, summing to 2.5 min.", "Its runs, timed or not, include those on the perfect crystal, and the semilocal search for the defect's structures."]}}